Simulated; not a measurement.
{"formula": "Rb3TcH8", "space_group": "I-42m", "property": "band gap under pressure", "method": {"name": "r²SCAN, from cells of slightly less and more volume with the shape and atoms relaxed, at 0 K", "program": "dft", "known_error": "In our tests of r²SCAN on nine mostly stiff crystals without moments, the gap's dE/d ln V was on average 1.0 eV from the measured one and its dE/dP 7 meV per GPa, though a soft crystal's error per GPa can be many times that."}, "notes": ["The remaining notes are on the crystal's structure and ground state.", "The gap in r²SCAN is typically 20 to 30% too narrow, by our tests."], "structure": {"cell": {"a": 6.54, "c": 8.301}, "sites": [["Rb", "2a", 0, 0, 0], ["Rb", "4d", 0, 0.5, 0.25], ["Tc", "2b", 0, 0, 0.5], ["H", "8i", 0.1033, 0.1033, 0.3334], ["H", "8i", 0.1819, 0.1819, 0.5501]], "relaxed_in": "r²SCAN", "starting_structure": "a calculated one from the Alexandria database"}, "values": {"gap_slope_with_pressure_meV_per_GPa": 66.2, "gap_slope_with_log_volume_eV": -1.63, "least_direct_gap_slope_with_log_volume_eV": -3.0, "hydrostatic_bulk_modulus_GPa": 24.6}, "ground_state": {"method": "r²SCAN", "program": "dft", "energy_above_hull_meV_per_atom": 0, "band_gap_eV": 2.53, "magnetic_order": "none"}, "notes_on_the_results": {"notes": ["With 2% less and more volume (steps of 0.02 in ln V), and the shape and atoms relaxed, the pressure changes by +0.51 and −0.47 GPa, which is a bulk modulus of 24.6 GPa. Each 1% of volume changes a by 0.30% and c by 0.40%.", "The r²SCAN gap changes by +31 meV when squeezed and by −34 meV when stretched, so dE/d ln V is −1.63 eV and dE/dP is 66.2 meV per GPa.", "The least direct gap changes by +60 meV when squeezed and by −60 meV when stretched, so its dE/d ln V is −3.00 eV and its dE/dP is 122.2 meV per GPa."]}, "run_times": {"this_property": ["r²SCAN relaxation in a fixed cell, 5 runs (12 atoms, 192 k-points): from 4 s to 10 s (both of those: 1 step) on 16 vCPUs, summing to 37 s.", "r²SCAN single point with band energies, 3 runs (12 atoms, 75 k-points, bands at 37 k-points): 11 s each on 4 vCPUs (Intel Xeon), summing to 33 s.", "Together these used 12 vCPU-minutes."]}}